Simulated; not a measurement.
{"formula": "CsRbTlCl3", "space_group": "P2_1/m", "property": "effective masses", "method": {"name": "r²SCAN+rVV10 without spin–orbit coupling or phonons, as the bare bands' conductivity masses, averaged over each edge's carriers at 300 K", "program": "The DFT code and BoltzTraP2 26.3.1"}, "notes": ["A carrier's mass is the harmonic mean over directions.", "The distance to the next band is the least at one k-point, among the states within 0.1 eV of the edge.", "Spin–orbit coupling on its heavy atoms can change the masses markedly.", "Values are capped at 50 mₑ. A heavier mass is only rough, and the interpolation's noise can make it far too light.", "Coordinates of k are in the reciprocal axes of the conventional cell.", "The remaining notes are on the crystal's structure and ground state.", "Without spin–orbit coupling, the gap in r²SCAN+rVV10 of a halide of Tl or Pb is typically about 10% too narrow.", "With spin–orbit coupling a gap in r²SCAN+rVV10 is usually too narrow, so it needn't be nearer the real one than the gap without."], "caution": "Some of these results are doubtful; see the notes after them.", "structure": {"cell": {"a": 8.143, "b": 4.492, "c": 12.113, "beta": 103.03}, "sites": [["Cs", "2e", 0.1572, 0.25, 0.1948], ["Rb", "2e", 0.7353, 0.25, 0.4488], ["Tl", "2e", 0.3675, 0.25, 0.862], ["Cl", "2e", 0.0585, 0.25, 0.667], ["Cl", "2e", 0.5468, 0.25, 0.6575], ["Cl", "2e", 0.7658, 0.25, 0.0106]], "relaxed_in": "r²SCAN+rVV10", "starting_structure": "a calculated one from the Alexandria database"}, "values": {"electron_mass_mₑ": 1.7, "electron_masses_by_direction_mₑ": {"along b": 0.59, "at 18° from the normal to the ab plane": 36, "at 18° from a": "over 50"}, "electron_density_of_states_mass_mₑ": 7.8, "effective_density_of_conduction_states_at_300_K_per_cm3": 5.5e+20, "conduction_bottom_at": "near k = (0.45, 0.47, 0.07)", "distance_to_the_next_conduction_band_eV": 0.0, "hole_mass_mₑ": 11, "hole_masses_by_direction_mₑ": {"along b": 6.3, "at 21° from a": 12, "at 3° from [101]": 26}, "hole_density_of_states_mass_mₑ": 14, "effective_density_of_valence_states_at_300_K_per_cm3": 1.3e+21, "valence_top_at": "near k = (0.17, 0.36, −0.4)", "distance_to_the_next_valence_band_eV": 0.0}, "ground_state": {"method": "r²SCAN+rVV10", "program": "dft", "energy_above_hull_meV_per_atom": 42, "magnetic_order": "none"}, "notes_on_the_results": {"notes": ["Electrons, whose edge lies at a point near k = (0.45, 0.47, 0.07): 0.59 mₑ along b, 36.3 at 18° from the normal to the ab plane and 95 at 18° from a, with a harmonic mean of 1.74. Their density-of-states mass, with all bands and valleys, is 7.85 mₑ. At the edge's own wavevector, the next band lies 0.03 eV higher. Among the states within 0.1 eV of the edge, that vertical distance falls to zero."], "on_the_method": {"known_error": "We have no test on bands as narrow as its holes', whose masses depend strongly on the functional, and whose real carriers often hop as small polarons."}}, "run_times": {"this_property": ["r²SCAN+rVV10 single point with band energies, 6 runs (12 atoms, 24 k-points): from 8 s (bands at 39 k-points) to 46 s (bands at 275 k-points) on 16 vCPUs (Intel Xeon), summing to 2.2 min.", "r²SCAN+rVV10 single point with band energies (12 atoms, 24 k-points, bands at 2 k-points): 10 s on 4 vCPUs (Intel Xeon).", "BoltzTraP2, band interpolation and Boltzmann transport (12 atoms, 4 bands, 786 irreducible k-points): 17 s on 4 vCPUs (Intel Xeon).", "Together these used 38 vCPU-minutes."]}}